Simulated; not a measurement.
{"formula": "MgZn3S4", "space_group": "I-42m", "property": "second-order optical susceptibility", "method": {"name": "r²SCAN perturbation theory to third order, for the electrons at low frequency with the ions held", "program": "The DFT code, with our own scripts for the figures over directions", "known_error": "In our tests on 17 crystals with gaps over 1.5 eV in r²SCAN, a main entry was typically 15% from the one measured with infrared light and at worst 3 times it, in NaNO₂, and small entries were far rougher."}, "notes": ["The response has local fields but no excitons, and keeps r²SCAN's own gap, which is about 3.0 eV on its k-mesh, though a mesh can miss the band edges.", "d is half of χ⁽²⁾, in Voigt's notation with x, y and z along a, b and c. Symmetry, and Kleinman's at low frequency, gives the entries that aren't listed, and all change sign in the inverted crystal.", "A powder's d is Kurtz and Perry's root mean square over orientations, which ignores phase matching. The largest d is a size, without its sign.", "Miller's ratio is the powder's d over the cube of the mean linear susceptibility.", "A direction in square brackets is a lattice vector's.", "The remaining notes are on the crystal's structure and ground state.", "The gap in r²SCAN is typically 20 to 30% too narrow, by our tests."], "values": {"powder_d_pm_per_V": 5.79, "largest_d_with_pump_and_harmonic_polarised_alike_pm_per_V": 7.91, "light_polarised_for_that_d": "along [221]", "d_pm_per_V": {"d14": -6.85}, "refractive_indices_for_light_polarised": {"across c": 2.226, "along c": 2.225}, "miller_ratio_pm_per_V": 0.094}, "structure": {"cell": {"a": 5.459, "c": 10.907}, "sites": [["Mg", "2a", 0, 0, 0], ["Zn", "2b", 0, 0, 0.5], ["Zn", "4d", 0, 0.5, 0.25], ["S", "8i", 0.2423, 0.2423, 0.3718]], "relaxed_in": "r²SCAN", "starting_structure": "a calculated one from the Alexandria database"}, "ground_state": {"method": "r²SCAN", "program": "dft", "energy_above_hull_meV_per_atom": 17, "magnetic_order": "none"}, "run_times": {"this_property": ["r²SCAN DFPT Raman tensors and χ⁽²⁾ with their ground state (8 atoms, 5×5×5 k-mesh, further k-points of its own for the field's response): 59 s on 16 vCPUs (AMD EPYC)."]}}